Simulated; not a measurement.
{"formula": "BaCa3Rh", "space_group": "Pm-3m", "property": "orbital make-up of the electronic states", "method": {"name": "r²SCAN, with Löwdin's projections of the states", "program": "our DFT code", "known_error": "In our tests on 61 crystals, our DFT code and VASP agreed within 0.05 eV on a centre and 1 point on a share nine times in ten, but another choice of orbitals often changes a share by 10 to 60% of itself, and typically moves a centre by 0.1 eV, or by 0.3 for an early metal's d and 0.7 for a metal's p."}, "notes": ["Our DFT code projects the states on free atoms' orbitals, made orthogonal by Löwdin's method, and our own script averages over energy, so counts and shares are approximate.", "The remaining notes are on the crystal's structure and ground state.", "r²SCAN can give a metal moments that are too large, or that the real one lacks, and can choose the wrong order."], "caution": "Some of these results are doubtful; see the notes after them.", "values": {"filled_shells": null, "shares_at_the_fermi_level_percent": null}, "structure": {"cell": {"a": 5.694}, "sites": [["Ba", "1a", 0, 0, 0], ["Ca", "3c", 0, 0.5, 0.5], ["Rh", "1b", 0.5, 0.5, 0.5]], "relaxed_in": "r²SCAN", "starting_structure": "a calculated one from the Alexandria database"}, "ground_state": {"method": "r²SCAN", "program": "our DFT code", "energy_above_hull_meV_per_atom": 20, "magnetic_order": "antiferromagnetic"}, "notes_on_the_results": {"notes": ["A run for this analysis departs from the ground state's: a moment differs by 0.18 μB. So one of the two isn't converged, or they are in different states. For that reason its figures, which follow, don't count as the crystal's values. Filled states per atom, of the shells that this analysis covers, with their centre, and in brackets their mean energies around the 10% and the 90% mark: Ba 5p, 6.0 electrons at −14.67 eV (−14.71 to −14.64); Rh 4d, 9.1 electrons at −1.83 eV (−2.01 to −1.43). Energies are from the Fermi level, and states are counted down to −12 eV, or −17 for Ba 5p. A shell may have gaps between its marks, and a little weight in a distant band can pull either one far out.", "A run for this analysis departs from the ground state's: a moment differs by 0.18 μB. So one of the two isn't converged, or they are in different states. For that reason its figures, which follow, don't count as the crystal's values. States at the Fermi level, per eV and per atom of each element: Ba 5d 0.854, Ca 3d 0.296 and Rh 4d 0.123. So the states there are 33% Ba 5d, 34% Ca 3d, 5% Rh 4d and 28% in other orbitals. The d shells of Ba and Ca are wide enough to take in part of their neighbours' states, so their shares can be too high. All the states, of both spins, per eV and atom: 0.521 at the Fermi level. Below it they average 0.687 over 0.3 eV and 0.722 over 1.5 eV, and above it 0.820 and 0.977. Within 1.5 eV of the Fermi level, and averaged over about 0.1 eV, that density is highest (1.40) at the upper end of that range. It is lowest (0.52) at the Fermi level.", "The remaining notes are on the crystal's structure and ground state.", "In its magnetic order, a distortion shifts atoms by up to 0.03 Å, which is averaged out in the structure that is given."]}, "run_times": {"this_property": ["Our DFT code, r²SCAN single point with density of states, 8 runs (20 atoms, 432-point k-mesh for the density of states, spin-polarised): from 80 s (108 k-points) to 5.6 min (300 k-points) on 16 vCPUs, summing to 28 min.", "Of these, the runs added for the analysis of the shells (methods run: r²SCAN) used 3.9 vCPU-hours.", "Of these, the runs added for the analysis of the Fermi level (methods run: r²SCAN) used 3.5 vCPU-hours.", "A calculation may also rest on runs that weren't added for it."]}}